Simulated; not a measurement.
{"formula": "Bi3InO7", "space_group": "C222_1", "property": "phonon spectrum", "method": {"name": "harmonic phonons by finite displacements in r²SCAN", "program": "Our DFT code for the forces and phonopy 4.13 for the interpolation, with our own scripts for the force constants and sums", "known_error": "In our tests of r²SCAN, 11 of 136 crystals with a measured structure had an imaginary mode, and in 7 crystals whose lowest mode was at 20i to 73i cm⁻¹, VASP's lay within 9 cm⁻¹ of it."}, "notes": ["The force constants are from frozen waves at 6 distinct wavevectors, on a superlattice that is at least 13 Å across.", "The zone's boundary is listed only where a wave doubles the cell.", "The dispersion's lines are in the reciprocal axes of the conventional cell, and run from Γ up to the wave that doubles the primitive cell. A point with * is interpolated, which is least sure for the lowest branches, and can make a real mode imaginary. Without the LO–TO splitting, its longitudinal modes may be too low at ζ = 0, and any interpolated point is less sure.", "A negative frequency is an imaginary one.", "Wavevectors q are in the reciprocal axes of the conventional cell. After ≡ comes the shortest equivalent one.", "The vibrations are calculated without spin–orbit coupling, which can shift them with such heavy atoms.", "The remaining notes are on the crystal's structure and ground state.", "The gap of an oxide of Zn, Cd, In or tetravalent Sn in r²SCAN is often half the real one."], "caution": "Some of these results are doubtful; see the notes after them.", "values": {"has_imaginary_modes": true, "most_imaginary_frequency_cm-1": -469, "most_imaginary_at": "Γ", "highest_frequency_cm-1": 632, "optical_frequencies_at_gamma_cm-1": [-469, -279, 39, 49, 67, 70, 71, 72, 88, 95, 97, 99, 102, 108, 117, 123, 131, 145, 146, 148, 161, 166, 172, 175, 185, 188, 208, 212, 220, 228, 231, 241, 252, 261, 267, 282, 284, 296, 301, 304, 316, 318, 321, 330, 337, 346, 351, 404, 409, 425, 437, 442, 443, 471, 476, 492, 494, 509, 510, 539, 560, 599, 632], "frequencies_at_zone_boundary_cm-1": {"q = (1, 0, 0) ≡ (0, 1, 0)": [-464, -271, -21, 36, 57, 60, 64, 70, 72, 72, 76, 85, 87, 101, 104, 105, 105, 123, 125, 140, 144, 149, 159, 161, 164, 168, 169, 173, 180, 194, 207, 212, 220, 224, 228, 239, 252, 260, 282, 282, 289, 293, 304, 310, 330, 332, 336, 347, 368, 376, 391, 407, 418, 423, 433, 445, 464, 479, 495, 505, 508, 530, 558, 574, 605, 613], "q = (0, 0, 1/2)": [-365, -365, 46, 46, 50, 50, 57, 57, 74, 74, 81, 81, 83, 83, 112, 112, 117, 117, 134, 134, 147, 147, 167, 167, 178, 178, 192, 192, 194, 194, 207, 207, 234, 234, 249, 249, 256, 256, 288, 288, 307, 307, 315, 315, 321, 321, 328, 328, 347, 347, 406, 406, 433, 433, 444, 444, 466, 466, 482, 482, 512, 512, 551, 551, 620, 620], "q = (1, 0, 1/2) ≡ (0, 1, 1/2)": [-351, -351, 49, 49, 57, 57, 69, 69, 80, 80, 85, 85, 93, 93, 97, 97, 111, 111, 128, 128, 159, 159, 166, 166, 168, 168, 182, 182, 189, 189, 200, 200, 214, 214, 242, 242, 244, 244, 281, 281, 291, 291, 312, 312, 328, 328, 344, 344, 379, 379, 390, 390, 422, 422, 444, 444, 465, 465, 492, 492, 516, 516, 568, 568, 613, 613], "q = (1/2, 1/2, 1/2)": [-238, -238, 46, 46, 57, 57, 64, 64, 72, 72, 84, 84, 101, 101, 110, 110, 119, 119, 136, 136, 146, 146, 160, 160, 173, 173, 179, 179, 187, 187, 214, 214, 228, 228, 238, 238, 257, 257, 277, 277, 292, 292, 307, 307, 325, 325, 340, 340, 366, 366, 382, 382, 433, 433, 444, 444, 470, 470, 484, 484, 518, 518, 562, 562, 615, 615], "q = (1/2, 1/2, 0)": [-210, -182, 33, 49, 56, 56, 58, 65, 69, 76, 76, 88, 94, 95, 104, 106, 117, 125, 135, 135, 141, 154, 159, 162, 167, 172, 173, 176, 190, 192, 205, 206, 219, 228, 237, 240, 265, 267, 274, 287, 291, 297, 309, 310, 327, 328, 338, 338, 363, 366, 375, 401, 424, 437, 445, 446, 459, 476, 484, 491, 525, 530, 556, 568, 602, 622]}, "dispersion_cm-1": {"(ζ, 0, 0)": {"ζ = 0": [-469, -279, 0, 0, 0, 39, 49, 67, 70, 71, 72, 88, 95, 97, 99, 102, 108, 117, 123, 131, 145, 146, 148, 161, 166, 172, 175, 185, 188, 208, 212, 220, 228, 231, 241, 252, 261, 267, 282, 284, 296, 301, 304, 316, 318, 321, 329, 337, 346, 351, 404, 409, 425, 437, 442, 443, 471, 476, 492, 494, 509, 510, 539, 560, 599, 632], "ζ = 1/2*": [-197, -133, 18, 36, 55, 55, 62, 62, 66, 73, 76, 90, 94, 97, 102, 106, 113, 122, 122, 132, 136, 150, 156, 158, 160, 168, 175, 178, 190, 194, 211, 215, 220, 220, 226, 244, 246, 251, 271, 279, 282, 292, 300, 314, 319, 324, 329, 351, 361, 364, 381, 408, 434, 436, 446, 448, 454, 478, 493, 498, 523, 531, 558, 569, 598, 624], "ζ = 1": [-464, -271, -21, 36, 57, 60, 64, 70, 72, 72, 76, 85, 87, 101, 104, 105, 105, 123, 125, 140, 144, 149, 159, 161, 164, 168, 169, 173, 180, 194, 207, 212, 220, 224, 228, 239, 252, 260, 282, 282, 289, 293, 304, 310, 330, 332, 336, 347, 368, 376, 391, 407, 418, 423, 433, 445, 464, 479, 495, 505, 508, 530, 558, 574, 605, 613]}, "(0, ζ, 0)": {"ζ = 0": [-469, -279, 0, 0, 0, 39, 49, 67, 70, 71, 72, 88, 95, 97, 99, 102, 108, 117, 123, 131, 145, 146, 148, 161, 166, 172, 175, 185, 188, 208, 212, 220, 228, 231, 241, 252, 261, 267, 282, 284, 296, 301, 304, 316, 318, 321, 329, 337, 346, 351, 404, 409, 425, 437, 442, 443, 471, 476, 492, 494, 509, 510, 539, 560, 599, 632], "ζ = 1/2*": [-451, -298, 29, 31, 38, 51, 53, 67, 74, 75, 84, 89, 90, 90, 98, 101, 108, 116, 118, 131, 142, 156, 160, 166, 170, 173, 176, 181, 183, 193, 205, 208, 219, 227, 241, 244, 250, 255, 267, 291, 292, 300, 308, 321, 328, 332, 342, 347, 362, 365, 390, 403, 420, 425, 438, 452, 458, 479, 489, 496, 506, 526, 548, 565, 602, 625], "ζ = 1": [-464, -271, -21, 36, 57, 60, 64, 70, 72, 72, 76, 85, 87, 101, 104, 105, 105, 123, 125, 140, 144, 149, 159, 161, 164, 168, 169, 173, 180, 194, 207, 212, 220, 224, 228, 239, 252, 260, 282, 282, 289, 293, 304, 310, 330, 332, 336, 347, 368, 376, 391, 407, 418, 423, 433, 445, 464, 479, 495, 505, 508, 530, 558, 574, 605, 613]}, "(0, 0, ζ)": {"ζ = 0": [-469, -279, 0, 0, 0, 39, 49, 67, 70, 71, 72, 88, 95, 97, 99, 102, 108, 117, 123, 131, 145, 146, 148, 161, 166, 172, 175, 185, 188, 208, 212, 220, 228, 231, 241, 252, 261, 267, 282, 284, 296, 301, 304, 316, 318, 321, 329, 337, 346, 351, 404, 409, 425, 437, 442, 443, 471, 476, 492, 494, 509, 510, 539, 560, 599, 632], "ζ = 1/4*": [-437, -301, 26, 27, 45, 46, 56, 66, 66, 69, 71, 84, 91, 98, 103, 104, 116, 118, 124, 139, 143, 154, 154, 161, 172, 173, 177, 184, 201, 209, 215, 218, 220, 236, 246, 249, 251, 265, 283, 285, 302, 305, 308, 313, 320, 322, 325, 341, 347, 347, 405, 408, 427, 438, 442, 443, 467, 470, 485, 497, 504, 513, 544, 556, 607, 629], "ζ = 1/2": [-365, -365, 46, 46, 50, 50, 57, 57, 74, 74, 81, 81, 83, 83, 112, 112, 117, 117, 134, 134, 147, 147, 167, 167, 178, 178, 192, 192, 194, 194, 207, 207, 234, 234, 249, 249, 256, 256, 288, 288, 307, 307, 315, 315, 321, 321, 328, 328, 347, 347, 406, 406, 433, 433, 444, 444, 466, 466, 482, 482, 512, 512, 551, 551, 620, 620]}}, "density_of_states": {"bin_width_cm-1": 40, "percent_of_modes": [2, 11, 11, 8, 11, 8, 6, 7, 7, 4, 4, 6, 5, 3, 2, 3], "percent_imaginary": 3.1}, "mean_frequency_cm-1": null, "zero_point_energy_meV_per_atom": null, "vibrational_entropy_J_per_K_mol_atoms": null, "isochoric_heat_capacity_J_per_K_mol_atoms": null}, "structure": {"cell": {"a": 7.806, "b": 10.663, "c": 7.648}, "sites": [["Bi", "4a", 0.0421, 0, 0], ["Bi", "8c", 0.231, 0.2653, 0.765], ["In", "4a", 0.5083, 0, 0], ["O", "4b", 0, 0.1488, 0.25], ["O", "4b", 0, 0.5913, 0.25], ["O", "4b", 0, 0.8502, 0.25], ["O", "8c", 0.1988, 0.357, 0.04], ["O", "8c", 0.2182, 0.3849, 0.4471]], "relaxed_in": "r²SCAN", "starting_structure": "a calculated one from the Alexandria database"}, "ground_state": {"method": "r²SCAN", "program": "our DFT code", "energy_above_hull_meV_per_atom": 87, "magnetic_order": "none"}, "notes_on_the_results": {"notes": ["With so small a gap the electrons are smeared by 0.15 eV, as a metal's are, which can put some of them across it.", "The band gap in r²SCAN is too small for Born charges, so the LO–TO splitting is left out near Γ, and the top of each band of modes may be too low. So may the highest frequency, and any gap between the bands may be too wide or not be real.", "There are imaginary modes at 6 of the 6 wavevectors that were calculated. The lowest calculated mode is 469i cm⁻¹ at Γ. It has 100% of its kinetic energy on O. O moves furthest. So the crystal would distort at 0 K.", "The sums over the modes don't count as values, since they need every mode to be real. With every imaginary mode, which is 3.1% of all, taken as a real one of the same size, the sums over the zone give a mean frequency of 262 cm⁻¹, a zero-point energy of 48.8 meV per atom, and at 298 K an entropy of 26.8 and a heat capacity of 21.2 J/(K·mol of atoms). The lowest gap in the spectrum runs from 410 to 417 cm⁻¹.", "The remaining notes are on the crystal's structure and ground state.", "The crystal lies 87 meV per atom above another structure of this formula, one from our own calculations in space group Ima2."]}, "run_times": {"this_property": ["Our DFT code, r²SCAN single point, 158 runs: from 44 s (22 atoms, 384 k-points) to 15 min (44 atoms, 192 k-points) on 16 vCPUs, summing to 12 h.", "phonopy, phonon spectrum and thermal properties from given force constants (22 atoms): 3 s on 4 vCPUs (AMD EPYC).", "phonopy, phonon density of states from given force constants (22 atoms): 2 s on 4 vCPUs (AMD EPYC).", "phonopy, phonon dispersion from given force constants (22 atoms): 1 s on 4 vCPUs (AMD EPYC).", "Together these used 185 vCPU-hours."]}}